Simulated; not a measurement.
{"formula": "SrTa2Nb2O6", "space_group": "P4/mmm", "property": "optical response and colour of a metal", "method": {"name": "r²SCAN", "program": "dft", "known_error": "In our tests on 21 metals, its reflectance near 633 nm missed the measured one by 4 percentage points in the median, but by 19 to 28 in copper, TiN and AuAl₂, and in an earlier test by 38 in VN."}, "notes": ["The spectrum is that of independent particles, without local fields or spin–orbit coupling. The free electrons' damping isn't calculated, but taken as 0.1 eV. The transitions between bands are smeared by 0.1 eV, and their lifetimes, which would smooth peaks and dips, are left out.", "A reflectance is a flat surface's at normal incidence, and the colour is that of its mirror reflection in daylight. They and ε are means over polarisations. The film is free-standing and has that mean ε, and the sunlight is AM1.5G. The sphere is far smaller than the wavelength, and a value for a range is a mean over photon energy. The dip is the lowest clear local minimum from 390 to 750 nm, and its place is only rough.", "Correlation, which makes the electrons of a narrow d band heavier, is left out, so the real plasma energies are probably lower.", "The lowest plasmon is taken as the first energy at which ε₁ rises through zero with an ε₂ under 2, or under 5 if that zero is sharp. The strongest peak of energy loss can lie far higher. Over 8 eV ε₁ often grazes zero, so the plasmon can be many eV wide, and another zero could have counted. Its energy hasn't been tested against measurement."], "structure": {"cell": {"a": 4.161, "c": 8.077}, "sites": [["Sr", "1a", 0, 0, 0], ["Ta", "2h", 0.5, 0.5, 0.2514], ["Nb", "2e", 0, 0.5, 0.5], ["O", "1b", 0, 0, 0.5], ["O", "1c", 0.5, 0.5, 0], ["O", "4i", 0, 0.5, 0.2332]], "relaxed_in": "r²SCAN", "starting_structure": "a calculated one, made by putting other elements into a structure from the Materials Project or the Crystallography Open Database and relaxing it with the learned potential PET-OMat"}, "values": {"unscreened_plasma_energy_of_free_electrons_eV": 3.36, "least_unscreened_plasma_energy_over_polarisations_eV": 3.1, "polarisation_of_plasmon_and_onset": "across c", "lowest_plasmon_eV": 13.56, "interband_onset_eV": null, "reflectance_percent": {"450 nm": 37, "550 nm": 42, "633 nm": 34, "650 nm": 34}, "permittivity_at_633_nm": {"ε1": 8.1, "ε2": 7.9}, "dip_in_reflectance": {"wavelength_nm": 410, "reflectance_percent": 32}, "interband_ε2": {"0.5 eV": 5.5, "0.75 eV": 5.5, "1 eV": 4.4, "1.25 eV": 7.2, "1.5 eV": 8.0, "2 eV": 7.9, "3 eV": 7.4, "5 eV": 4.2}, "colour_CIELAB": {"L*": 70, "a*": -10, "b*": 4, "C*": 10}, "sunlight_absorbed_by_an_opaque_piece_percent": 61, "daylight_through_a_10_nm_film_percent": 35, "width_of_hyperbolic_range_eV": 0.0, "absorption_of_a_small_sphere_in_water_um2_per_um3": {"400 to 700 nm": 16, "700 to 1350 nm": 6.9}, "mean_interband_ε2_from_800_to_2500_nm": 6.1}, "ground_state": {"method": "r²SCAN", "program": "dft", "energy_above_hull_meV_per_atom": 37, "magnetic_order": "none"}, "notes_on_the_results": {"notes": ["The free electrons' plasma energy is 3.36 eV (3.5 across c and 3.1 along c). The plasmon is given for light polarised across c, where the crystal conducts best. That polarisation's ε₁ first rises through zero at 0.88 eV, but with an ε₂ of 6.8 that is too damped to count as a plasmon. The lowest zero that is sharp, or has little loss, is the plasmon at 13.56 eV. By axis, the lowest plasmons are: none under 8 eV (a zero at 0.88 eV is too damped) across c and 1.00 eV along c.", "Up to 8 eV, the mean ε₂ of the transitions between bands has local peaks of 14 at 2.3 eV, 10 at 3.2 eV and 6.3 at 6.6 eV. For light polarised across c, the ε₂ of the transitions between bands is already over 1 at 0.3 eV, the lowest energy that is looked at, so no onset is given. A clear window, in which it stays under 1 just above the plasmon, is looked for only where the plasmon lies under 5 eV.", "At 633 nm, depending on the polarisation, it reflects 35% across c and 32% along c, a contrast of 2 points by the unrounded values.", "Between 0.5 and 5 eV, a small sphere of it in water absorbs with its most prominent peak at 3.64 eV, where its cross-section for each volume is 52 μm² per μm³ and ε is −1.2 + 4.8i for the polarisation that absorbs most. The sphere's plasmon needs ε₁ near −3.5 and a small ε₂.", "From 3.30 eV to 3.83 eV, ε₁ is negative for one polarisation and positive for another, and that is the widest of several such stretches. But to count as hyperbolic it has to be larger in size than ε₂ in both, and no such range is 0.05 eV wide. Within that stretch it comes nearest at 3.52 eV, where ε is −2.0 + 6.3i across c and 3.9 + 7.7i along c."]}, "run_times": {"this_property": ["r²SCAN single point with independent-particle optics (11 atoms, 432 k-points, 121 bands, k·p interpolation between the k-points): 77 s on 4 vCPUs (AMD EPYC)."]}}